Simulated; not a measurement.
{"formula": "LiEr2(SO4)2F3", "space_group": "Pbcn", "property": "refractive index and optical absorption", "method": {"name": "r²SCAN by independent particles, moved to HSE06's gap, without excitons, local fields, phonons or spin–orbit coupling", "program": "our DFT code", "known_error": "We have no test with 4f electrons held in the core, and in our tests on 54 other crystals with direct gaps over 1.2 eV, it missed the refractive index measured below the gap by 3% on average."}, "notes": ["The 4f electrons of Er are held in the core, so every transition from or to them is missing, and the real crystal can absorb light below these onsets.", "The onsets share the error of HSE06's gap. In our tests on 19 crystals other than halides to which it gave over 6 eV, HSE06 missed the measured gap, mostly an edge of absorption, by 0.65 eV on average, and was usually too narrow.", "The remaining notes are on the crystal's structure and ground state.", "Er is calculated as trivalent, with its 4f electrons held in the core, so their moment and levels are left out. Its PAW file is pslibrary's, regenerated with an added f projector that was set by agreement with VASP.", "The gap in r²SCAN is usually too narrow, but the 4f levels that are left out, above all Pr's and Tb's, can really lie inside a wide gap, and make the real one narrower still."], "values": {"refractive_index_at_long_wavelengths": 1.63, "electronic_permittivity": 2.66, "refractive_index_at_589_nm": 1.64, "refractive_index_at_589_nm_by_polarisation": {"along a": 1.64, "along b": 1.64, "along c": 1.63}, "birefringence_at_long_wavelengths": 0.01, "birefringence_at_589_nm": 0.01, "abbe_number": 84, "onset_of_direct_absorption_at_1_per_μm_eV": 8.31, "onset_above_band_gap_eV": 0.13, "onset_of_direct_absorption_at_10_per_μm_eV": 8.45, "direct_absorption_at_589_nm_per_μm": 0, "efficiency_of_an_ideal_solar_cell_0.5_μm_thick_by_direct_absorption_percent": 0.0}, "structure": {"cell": {"a": 14.578, "b": 6.334, "c": 8.08}, "sites": [["Li", "4c", 0, 0.1278, 0.25], ["Er", "8d", 0.1005, 0.3927, 0.633], ["S", "8d", 0.164, 0.1053, 0.9928], ["O", "8d", 0.1094, 0.2405, 0.1076], ["O", "8d", 0.1129, 0.0952, 0.472], ["O", "8d", 0.1765, 0.2107, 0.8329], ["O", "8d", 0.2456, 0.4394, 0.5642], ["F", "4c", 0, 0.8257, 0.25], ["F", "8d", 0.0508, 0.4663, 0.3746]], "relaxed_in": "r²SCAN", "starting_structure": "a calculated one from the Materials Project"}, "ground_state": {"method": "r²SCAN", "program": "our DFT code", "energy_above_hull_meV_per_atom": 0, "magnetic_order_without_4f_moments": "none"}, "notes_on_the_results": {"notes": ["Every transition is moved up by 1.27 eV, which makes the least direct gap 8.22 eV, as in HSE06. The band gap in HSE06 is 8.18 eV, and without phonons nothing is absorbed between the two.", "The transition across r²SCAN's least direct gap, at Γ, is weak: its Kane energy 2|p|²/m is 0.02 eV, as a mean over polarisations (0.07 along a, 0.00 along b and 0.00 along c). That is summed over the 6 transitions within about 0.03 eV of the lowest. The first transition at that point whose mean Kane energy is 1 eV or more lies 0.49 eV higher.", "The polarisations' onsets lie close together: their spread, from where one reaches 1 per μm to where all do, is 0.05 eV.", "Up to 15 eV, the mean ε₂, smoothed by 0.1 eV, has peaks of 1.1 at 8.8 eV and 4.3 at 12.4 eV."]}, "run_times": {"this_property": ["Our DFT code, HSE06 single point with band energies (64 atoms, 8 k-points, bands at 6 k-points): 7.1 min on 32 vCPUs (AMD EPYC).", "Our DFT code, r²SCAN single point with independent-particle optics (64 atoms, 24 k-points, 12-point k-mesh for the optics, 444 bands, k·p interpolation between the k-points): 1.7 min on 16 vCPUs (AMD EPYC).", "Our DFT code, r²SCAN single point with independent-particle optics (64 atoms, 24 k-points, 1 k-point for the optics, 169 empty bands): 47 s on 16 vCPUs (AMD EPYC).", "Together these used 4.4 vCPU-hours."]}}